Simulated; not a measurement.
{"formula": "YZr2Ir2In3", "space_group": "Amm2", "property": "orbital make-up of the electronic states", "method": {"name": "r²SCAN, with Löwdin's projections of the states", "program": "our DFT code", "known_error": "In our tests on 61 crystals, our DFT code and VASP agreed within 0.05 eV on a centre and 1 point on a share nine times in ten, but another choice of orbitals often changes a share by 10 to 60% of itself, and typically moves a centre by 0.1 eV, or by 0.3 for an early metal's d and 0.7 for a metal's p."}, "notes": ["Our DFT code projects the states on free atoms' orbitals, made orthogonal by Löwdin's method, and our own script averages over energy, so counts and shares are approximate.", "A shell's centre is the mean energy of the middle 80% of its filled states, over all its element's atoms, and its marks are the means around their 10% and 90% points. Its count includes its share of the bonds, so a formally empty shell has one too.", "Energies are from the Fermi level, and states are counted down to −12 eV, or −17 for Y 4d, Zr 4d, In 5s and In 5p. A shell may have gaps between its marks, so its centre is a mean and needn't be a level. Weight in a distant band can pull a mark far out, and the centre too.", "Densities of states are of both spins, and are converged to about 5%, except beside narrow peaks and in dips. Those at the Fermi level are averaged over about 0.1 eV, so beside a steep edge they take in its tail.", "The rest of the states lies in shells that aren't named, such as most elements' outer s, or in no orbital, as between the atoms. Most metals' empty p shells aren't projected on, so their neighbours' counts and shares take in part of that weight.", "The d shell of Y is wide enough to take in part of the neighbours' states, so its weight in the filled states and at the Fermi level can be too high.", "These states are calculated without spin–orbit coupling, which would split In 5p and Ir 5d."], "values": {"filled_shells": {"Y 4d": {"electrons_per_atom": 2.2, "centre_eV": -2.52, "lower_mark_eV": -5.5, "upper_mark_eV": -0.4}, "Zr 4d": {"electrons_per_atom": 3.0, "centre_eV": -2.56, "lower_mark_eV": -5.1, "upper_mark_eV": -0.4}, "Ir 5d": {"electrons_per_atom": 8.0, "centre_eV": -2.84, "lower_mark_eV": -4.1, "upper_mark_eV": -1.4}, "In 5s": {"electrons_per_atom": 1.1, "centre_eV": -5.93, "lower_mark_eV": -8.2, "upper_mark_eV": -2.0}, "In 5p": {"electrons_per_atom": 2.2, "centre_eV": -2.78, "lower_mark_eV": -6.4, "upper_mark_eV": -0.4}}, "states_at_the_fermi_level_per_eV_per_atom": 0.55, "mean_states_per_eV_per_atom_in_ranges_from_the_fermi_level": {"−1.5 to 0 eV": 0.63, "−0.3 to 0 eV": 0.58, "0 to 0.3 eV": 0.44, "0 to 1.5 eV": 0.47}, "shares_at_the_fermi_level_percent": {"Zr 4d": 31, "In 5p": 29, "Ir 5d": 19, "Y 4d": 12, "In 5s": 2, "the rest": 7}, "states_at_the_fermi_level_per_eV_per_atom_of_its_element": {"Y 4d": 0.55, "Zr 4d": 0.67, "Ir 5d": 0.42, "In 5s": 0.028, "In 5p": 0.42}}, "structure": {"cell": {"a": 3.391, "b": 13.227, "c": 7.499}, "sites": [["Y", "2a", 0, 0, 0], ["Zr", "4d", 0, 0.2131, 0.3677], ["Ir", "4e", 0.5, 0.1732, 0.0836], ["In", "2b", 0.5, 0, 0.3515], ["In", "4e", 0.5, 0.1178, 0.6935]], "relaxed_in": "r²SCAN", "starting_structure": "a calculated one from the Open Quantum Materials Database"}, "ground_state": {"method": "r²SCAN", "program": "our DFT code", "energy_above_hull_meV_per_atom": 39, "magnetic_order": "none"}, "notes_on_the_results": {"notes": ["Within 1.5 eV of the Fermi level the density of states, per eV and atom and averaged over about 0.1 eV, is highest (0.82) at −1.20 eV. Within 1.5 eV of the Fermi level it is lowest (0.28) at +0.65 eV."]}, "run_times": {"this_property": ["Our DFT code, r²SCAN single point with density of states (8 atoms, 396 k-points, 1,900-point k-mesh for the density of states): 29 s on 16 vCPUs (AMD EPYC)."]}}